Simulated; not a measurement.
{"formula": "C2H5ClN4", "space_group": "P2_1/c", "property": "effective masses", "method": {"name": "r²SCAN+rVV10 without spin–orbit coupling or phonons, as the bare bands' conductivity masses, averaged over each edge's carriers at 300 K", "program": "The DFT code and BoltzTraP2 26.3.1"}, "notes": ["A carrier's mass is the harmonic mean over directions.", "The distance to the next band is the least at one k-point, among the states within 0.1 eV of the edge.", "A density-of-states mass gives the effective density of states at 300 K, and can lie under the conductivity mass where a band isn't parabolic.", "Coordinates of k are in the reciprocal axes of the conventional cell.", "The remaining notes are on the crystal's structure and ground state.", "In a crystal of molecules, the gap in r²SCAN+rVV10 was typically 35 to 45% narrower than by G₀W₀ in our tests."], "structure": {"cell": {"a": 4.966, "b": 7.239, "c": 14.594, "beta": 93.27}, "sites": [["C", "4e", 0.073, 0.0515, 0.3616], ["C", "4e", 0.1749, 0.7222, 0.5948], ["H", "4e", 0.1979, 0.2101, 0.4797], ["H", "4e", 0.2302, 0.5515, 0.8577], ["H", "4e", 0.2413, 0.6041, 0.5571], ["H", "4e", 0.3238, 0.5272, 0.3136], ["H", "4e", 0.3445, 0.147, 0.7397], ["N", "4e", 0.0566, 0.1829, 0.4254], ["N", "4e", 0.1458, 0.5678, 0.1933], ["N", "4e", 0.2182, 0.0499, 0.7648], ["N", "4e", 0.3068, 0.7084, 0.167], ["Cl", "4e", 0.4396, 0.225, 0.0896]], "relaxed_in": "r²SCAN+rVV10", "starting_structure": "a measured one from the Crystallography Open Database"}, "values": {"electron_mass_mₑ": 6.7, "electron_masses_by_direction_mₑ": {"at 17° from the normal to the bc plane": 3.1, "at 17° from c": 12, "along b": 28}, "electron_density_of_states_mass_mₑ": 6.8, "effective_density_of_conduction_states_at_300_K_per_cm3": 4.5e+20, "conduction_bottom_at": "zone-boundary point k = (0.5, 0, 0)", "distance_to_the_next_conduction_band_eV": 0.0, "hole_mass_mₑ": 20, "hole_masses_by_direction_mₑ": {"at 14° from c": 16, "along b": 18, "at 14° from the normal to the bc plane": 28}, "hole_density_of_states_mass_mₑ": 12, "effective_density_of_valence_states_at_300_K_per_cm3": 1.1e+21, "valence_top_at": "zone-boundary point k = (0.5, 0, 0)", "distance_to_the_next_valence_band_eV": 0.0}, "ground_state": {"method": "r²SCAN+rVV10", "program": "dft", "energy_above_hull_meV_per_atom": 282, "magnetic_order": "none"}, "notes_on_the_results": {"on_the_method": {"known_error": "We have no test on crystals of molecules or on bands as narrow as its electrons' and holes', whose masses depend strongly on the functional, and whose real carriers often hop as small polarons."}}, "run_times": {"this_property": ["r²SCAN+rVV10 single point with band energies, 5 runs (48 atoms, 24 k-points): from 18 s (bands at 36 k-points) to 88 s (bands at 320 k-points) on 16 vCPUs (Intel Xeon), summing to 3.8 min.", "BoltzTraP2, band interpolation and Boltzmann transport (48 atoms, 16 bands, 292 irreducible k-points): 4 s on 4 vCPUs (AMD EPYC).", "Together these used 61 vCPU-minutes."]}}